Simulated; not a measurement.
{"formula": "Y8Ge3AsTe4", "space_group": "R-3m", "property": "plasma frequency and Fermi velocity", "method": {"name": "r²SCAN+rVV10", "program": "The DFT code and BoltzTraP2 26.3.1", "known_error": "In our tests on 28 metals, its plasma frequencies missed the measured ones by 13% in the median and were mostly too high, most of all in the magnets Fe and FeSn, at 1.7 and 2.6 times the measured."}, "notes": ["BoltzTraP2 interpolated the bands from 146 irreducible k-points. The sums over the Fermi surface are at 300 K, without spin–orbit coupling. The plasma frequency is Drude's, unscreened. All electrons are taken to have one mean free path λ, which isn't calculated. Correlations that make electrons heavier are left out."], "values": {"plasma_frequency_eV": 2.72, "rms_fermi_velocity_1e5_m_per_s": 6.8, "resistivity_times_mean_free_path_1e-16_ohm_m2": 45.6, "lowest_plasma_frequency_eV": 2.52, "highest_plasma_frequency_eV": 2.81, "resistivity_times_mean_free_path_along_best_axis_1e-16_ohm_m2": 43.4, "resistivity_times_mean_free_path_along_worst_axis_1e-16_ohm_m2": 50.9}, "structure": {"cell": {"a": 8.446, "c": 21.154}, "sites": [["Y", "6c", 0, 0, 0.24], ["Y", "18h", 0.1651, 0.8349, 0.0937], ["Ge", "9d", 0.5, 0, 0.5], ["As", "3b", 0, 0, 0.5], ["Te", "3a", 0, 0, 0], ["Te", "9e", 0.5, 0, 0]], "relaxed_in": "r²SCAN+rVV10", "starting_structure": "a calculated one from the Alexandria database"}, "ground_state": {"method": "r²SCAN+rVV10", "program": "dft", "energy_above_hull_meV_per_atom": 0, "magnetic_order": "none"}, "notes_on_the_results": {"notes": ["The plasma frequency is 2.81 eV in the ab plane and 2.52 along c, with a root mean square of 2.72. On their own k-mesh, these sums have 0.17 states per eV and atom at the Fermi level.", "The resistivity times λ is 43.4 × 10⁻¹⁶ Ω m² in the ab plane and 50.9 along c, with a harmonic mean of 45.6."]}, "run_times": {"this_property": ["r²SCAN+rVV10 single point with band energies, 5 runs (16 atoms, 5×5×5 k-mesh): from 12 s (bands at 32 k-points) to 38 s (bands at 320 k-points) on 16 vCPUs (AMD EPYC), summing to 2.0 min.", "BoltzTraP2, band interpolation and Boltzmann transport, 3 runs (16 atoms, 3 bands): from 3 s (32 irreducible k-points) to 4 s (65 irreducible k-points) on 4 vCPUs (Intel Xeon), summing to 10 s.", "Together these used 33 vCPU-minutes."]}}